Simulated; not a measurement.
{"formula": "Pt2NiGa", "space_group": "I4/mmm", "property": "relaxed structure and formation energy", "method": {"name": "r²SCAN", "program": "our DFT code", "known_error": "On magnetic metals in our tests, it missed measured formation enthalpies by 0.08 eV per atom and volumes by 2% on average. Its competing phases and elements may have used any of our builds. Put on one zero, their energies agreed within 0.13 meV per atom in nine of ten, but about one magnetic run in fifty ended in another state."}, "notes": ["A learned potential took the relaxation's first steps, and DFT finished it. No distortion of lower symmetry was looked for, except any that an order of spins or orbitals brings, so the crystal may be unstable against one.", "The values with spin–orbit coupling rest on a further run, with no atom moved and the spins started along c. All the others leave it out. In our tests on six compounds, our DFT code and VASP differed by 0.01 eV per atom on average in the coupling's effect on the formation energy.", "The hull is built from a list of measured and predicted phases of these elements, in the same method. Most of those were relaxed by a learned potential and then loosely by DFT, which in a few left the potential's cell as it was.", "In our tests the cohesive energies of 22 transition metals missed by 0.4 eV per atom on average, and a compound carries its elements' errors in proportion.", "The states at the Fermi level are averaged over about 0.1 eV.", "The formation energy is relative to fcc Pt, ferromagnetic fcc Ni and α-Ga.", "r²SCAN can give a metal moments that are too large, or that the real one lacks, and can choose the wrong order."], "caution": "Some of these results are doubtful; see the notes after them.", "values": {"formation_energy_eV_per_atom": -0.454, "energy_above_hull_meV_per_atom": 15, "cohesive_energy_eV_per_atom": 5.17, "band_gap_eV": 0.0, "states_at_fermi_level_per_eV_per_atom": 0.49, "unenhanced_sommerfeld_coefficient_mJ_per_K2_per_mol_of_atoms": 1.15, "density_g_per_cm3": 15.6, "volume_Å3_per_atom": 13.8, "magnetic_order": "antiferromagnetic", "kind_of_order_is_decided_in_this_method": false, "net_moment_μB_per_formula_unit": 0.0, "formation_energy_with_spin_orbit_eV_per_atom": -0.429, "band_gap_with_spin_orbit_eV": 0.0, "states_at_fermi_level_with_spin_orbit_per_eV_per_atom": 0.55, "dimensions_of_bonding": 3, "is_polar": false, "nearest_neighbours_Å": {"Pt–Ga": 2.65, "Pt–Ni": 2.65}, "neighbours": {"Pt": "4 Ni at 2.65 Å, 4 Ga at 2.65 Å and 4 Pt at 2.79 Å [cuboctahedron]", "Ni": "8 Pt at 2.65 Å and 4 Ga at 2.79 Å [cuboctahedron]", "Ga": "8 Pt at 2.65 Å and 4 Ni at 2.79 Å [cuboctahedron]"}, "shortest_distances_of_other_pairs_Å": {"Ni–Ni": 3.95, "Ga–Ga": 3.95}, "lowest_mixture_of_other_formulas": [{"formula": "Pt2Ga", "space_group": "Pnma", "share_of_atoms": 0.429, "formation_energy_eV_per_atom": -0.576, "structure_is_by_analogy": true}, {"formula": "Ni3Pt4Ga", "space_group": "I4/mmm", "share_of_atoms": 0.286, "formation_energy_eV_per_atom": -0.295, "structure_is_from": "Alexandria"}, {"formula": "Ni2PtGa", "space_group": "P4/mmm", "share_of_atoms": 0.286, "formation_energy_eV_per_atom": -0.391, "structure_is_from": "the Materials Project"}], "energy_above_that_mixture_meV_per_atom": -11}, "structure": {"cell": {"a": 3.947, "c": 7.087}, "sites": [["Pt", "4d", 0, 0.5, 0.25], ["Ni", "2a", 0, 0, 0], ["Ga", "2b", 0, 0, 0.5]], "relaxed_in": "r²SCAN", "before_relaxation": {"source": "a calculated one from the Alexandria database", "space_group": "I4/mmm", "cell": {"a": 3.998, "c": 7.083}, "sites": [["Pt", "4d", 0, 0.5, 0.25], ["Ni", "2a", 0, 0, 0], ["Ga", "2b", 0, 0, 0.5]]}}, "notes_on_the_results": {"notes": ["The crystal lies 15 meV per atom above another structure of this formula, one from OQMD in space group P4/mmm. That structure has a formation energy of −0.468 eV per atom and 13.7 Å³ per atom, and is listed with 4 atoms in its primitive cell. On its own mesh of k-points, that structure's gap is zero in r²SCAN.", "The magnetic order is undecided, since the lowest states are too close to rank with confidence.", "In its magnetic order, a distortion strains the crystal by up to 0.4% and shifts atoms by up to 0.02 Å, which is averaged out in the structure that is given."]}, "run_times": {"relaxation_and_ground_state": ["The learned potential PET-OMat, first guess at the structure, which DFT may not use (4 atoms): 7 s on 4 vCPUs (Intel Xeon).", "Our DFT code, r²SCAN single point, 13 runs: from 4 s (4 atoms, 200 k-points, spin-polarised) to 35 s (16 atoms, 200 k-points, spin-polarised, light settings) on 4 vCPUs (Intel Xeon), summing to 2.6 min.", "Our DFT code, r²SCAN single point, 7 runs (spin-polarised): from 12 s (16 atoms, 216 k-points, light settings) to 3.9 min (16 atoms, 1,152 k-points) on 16 vCPUs (Intel Xeon), summing to 7.5 min.", "Our DFT code, r²SCAN relaxation (4 atoms, 800 k-points, spin-polarised, 5 steps): 17 s on 4 vCPUs (Intel Xeon).", "Our DFT code, r²SCAN relaxation, 5 runs (spin-polarised): from 11 s (4 atoms, 3,888 k-points, 4 steps) to 4.0 min (16 atoms, 1,152 k-points, 7 steps) on 16 vCPUs (Intel Xeon), summing to 6.9 min.", "Our DFT code, r²SCAN single point with band energies (8 atoms, 2,304 k-points, bands at 548 k-points, spin-polarised): 47 s on 16 vCPUs (Intel Xeon).", "Our DFT code, r²SCAN single point with density of states (8 atoms, 192 k-points, 1,536-point k-mesh for the density of states, spin-polarised): 13 s on 16 vCPUs (Intel Xeon).", "Our DFT code, r²SCAN+SOC single point with density of states (8 atoms, 192 k-points, 1,536-point k-mesh for the density of states): 62 s on 16 vCPUs (Intel Xeon).", "Together these used 4.6 vCPU-hours."]}}